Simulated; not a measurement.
{"formula": "Ru2NbAl", "space_group": "P4/mmm", "property": "Mössbauer parameters", "of": {"nucleus": "99Ru"}, "method": {"name": "r²SCAN", "program": "dft", "known_error": "In our tests its isomer shifts missed 11 measured ones by 0.06 mm/s on average, of a range of 1.9."}, "notes": ["The parameters are for atoms at rest. Velocities are for the γ ray of 89.4 keV. The coupling is eQVzz, for the excited level's tabulated quadrupole moment Q of +231 mb (Stone, IAEA, INDC(NDS)-0833, 2021).", "The isomer shift is against Ru metal, from the density at the nucleus by a straight line that is fitted to the measured shifts of 11 sites. Four of those are complex ions, which we calculated in salts of our own choice. We haven't compared this nucleus's calculated couplings with measured ones."], "structure": {"cell": {"a": 3.099, "c": 6.073}, "sites": [["Ru", "2g", 0, 0, 0.2551], ["Nb", "1c", 0.5, 0.5, 0], ["Al", "1d", 0.5, 0.5, 0.5]], "relaxed_in": "r²SCAN", "starting_structure": "a calculated one from the Open Quantum Materials Database"}, "values": {"sites": {"Ru": {"isomer_shift_mm_per_s": -0.2, "quadrupole_coupling_mm_per_s": -0.32, "Vzz_1e21_V_per_m2": -4.15, "asymmetry": 0, "Vzz_axis": "along c"}}}, "ground_state": {"method": "r²SCAN", "program": "dft", "energy_above_hull_meV_per_atom": 94, "magnetic_order": "none"}, "notes_on_the_results": {"notes": ["By Löwdin's projections, Ru's d orbitals hold 7.43 electrons, and dxy + dx²−y² − (dxz + dyz)/2 − dz² is −0.04, with z along the axis of Vzz. These counts move charge from anions to cations, so they compare only between sites with like neighbours, and to about 0.03 electron. A positive imbalance makes Vzz more positive, but uneven p orbitals, which aren't counted, often outweigh it.", "The remaining notes are on the crystal's structure and ground state.", "The crystal lies 94 meV per atom above another structure of this formula, a measured one (COD 1523383) in space group Fm-3m."]}, "run_times": {"this_property": ["r²SCAN single point with electric field gradients (4 atoms, 16,848 k-points): 15 s on 16 vCPUs (Intel Xeon).", "r²SCAN single point with electric field gradients (4 atoms, 6,498 k-points): 15 s on 4 vCPUs (Intel Xeon).", "r²SCAN single point (4 atoms, 3,584 k-points): 24 s on 4 vCPUs (Intel Xeon).", "Together these used 6.6 vCPU-minutes."]}}